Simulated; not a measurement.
{"formula": "Sc4Zn3Ge", "space_group": "R-3m", "property": "magnetic ground state among collinear orders", "method": {"name": "r²SCAN", "program": "dft", "known_error": "On metals with no moment on V to Ni or in an f shell in our tests, it told rightly whether a magnet has a net moment or is an antiferromagnet in 4 of 7, gave moments to 7 of 18 that have no magnetic order, and made weak magnets' moments several times too large. Its competing phases and elements may have used any of our builds. Put on one zero, their energies agreed within 0.13 meV per atom in nine of ten, but about one magnetic run in fifty ended in another state."}, "values": {"magnetic_order": "none", "kind_of_order_is_decided_in_this_method": true, "net_moment_μB_per_formula_unit": 0.0}, "structure": {"cell": {"a": 4.695, "c": 23.116}, "sites": [["Sc", "6c", 0, 0, 0.1257], ["Sc", "6c", 0, 0, 0.3765], ["Zn", "3a", 0, 0, 0], ["Zn", "6c", 0, 0, 0.2569], ["Ge", "3b", 0, 0, 0.5]], "relaxed_in": "r²SCAN", "starting_structure": "a calculated one from the Alexandria database"}, "ground_state": {"method": "r²SCAN", "program": "dft", "energy_above_hull_meV_per_atom": 67}, "notes_on_the_results": {"notes": ["Weak moments appear on a coarse mesh of k-points, but not on the finest."]}}